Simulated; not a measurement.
{"property": "binding energies and charge levels of a defect pair", "host": "wurtzite GaN", "formula": "GaN", "space_group": "P6_3mc", "defect": "Li on a site of Ga next to Mn on a site of Ga", "symbol": "Li_Ga–Mn_Ga", "method": "The defects' values and the gaps are calculated by DFT, and not measured. The main ones are the hybrid HSE06's, with r²SCAN's beside them where those were obtained. The program is the DFT code, a plane-wave PAW code, at 420 eV, with one mean-value k-point in each supercell. In every functional the cell is held at r²SCAN's lattice, and the host's sites and the distances between them are r²SCAN's. At each charge r²SCAN relaxed many starts in the small cell (sites, bonds made or broken, spins and random moves), and the best of those in the main cell. HSE06 then relaxed the best few at the charges that might be stable, with further starts where a carrier might settle on one atom. Charged cells have Kumagai and Oba's correction (Phys. Rev. B 89, 195205), by our own code, with the static permittivity. Band edges are the perfect crystal's in the same functional, a hybrid's from a coarse mesh plus r²SCAN's change to a fine one, and they aren't shifted to the measured gap. As a check of the size, r²SCAN's lowest structures were relaxed again in the large cell. There is no spin–orbit coupling, dispersion term or vibrational energy. Each run's spin is collinear and fixed. Open shells with no net spin were tried only on dangling bonds in a covalent crystal, or where some moments had turned over by themselves. Holes on separate anions were mostly tried only with parallel spins, so their net spin is undecided.", "known_error": "Against 60 measured levels of pairs, most of them in Si and none a deep one in an oxide, this method's HSE06 missed by 0.09 eV on average and by at most 0.42, so close levels or spins may be in the wrong order, and 14 of the 60 came out metastable or at or beyond a band's edge. Against 18 measured binding energies HSE06 missed by 0.21 eV on average and by at most 0.74, nearly always binding too strongly. Other functionals' values weren't checked against measurements. Levels in wide-gap oxides and nitrides are probably less sure, since they move with the share of exact exchange. The large cell moved about 95% of r²SCAN's levels and bindings by 0.09 eV or less, though it tends to move a layered host's further. Searching 61 defects again, with three times the random moves, found a lower state in HSE06 for 5 of them, by 0.2 to 0.5 eV, and at 7 of 183 stable charges.", "definitions": "The two parts are nearest neighbours of their kinds of site, and an interstitial lies beside its partner or on an atom beside it. A binding energy is the separate parts' energy less the pair's, so it's positive where they attract. At a fixed charge the parts share it in the cheapest way that their counted states allow, which may leave a hole (h⁺) or an electron (e⁻) to the crystal. At a given Fermi level each has its own stable charge, and electrons come and go at that level. A neutral defect is the lowest of its neutral state and its charged ones with their carriers given to the crystal, at the band's edge or self-trapped. Each charge has the lowest sites, shape and spin that were found for it, so a level may join states on unlike sites. Levels are thermodynamic. Stable charges, structures and unlabelled values are HSE06's. A level at or just beyond an edge is of a localised state, and may lie inside the real gap, above all where HSE06's is too narrow. Another functional's values are for the same charges, from its own valence band, and may lie outside its own gap. They're left out where no such state was obtained in it, or its lowest isn't counted. A state isn't counted if a carrier has over 30% of its weight spread on the far half of the atoms, so shallow, hydrogen-like levels are missing, and such a donor or acceptor shows as charged across the gap. Nor is one in which the host breaks down at an extreme charge, by joining its anions with more holes than the parts bring or by further atoms leaving their sites, though most that have a milder charge's shape do count, as do most pairs with v_O at +2. Such states weren't searched in full. A state's energy is its cell's less the perfect cell's, with its electrons exchanged at the valence band's top and no reservoir for its atoms. Its nearest atoms are in Å from its middle. An atom's moment is the spin in its share of the cell, which can be a neighbour's dangling bond's. A small v is a vacancy.", "notes_with_values_in_HSE06_unless_they_name_another_method": ["Some of these results are doubtful; see the notes after them."], "band_gap_eV": {"HSE06": 3.2, "r2SCAN": 2.35}, "binding_energies": {"at_fixed_charge": [{"reaction": "Li_Ga(0) + Mn_Ga(+1) → Li_Ga–Mn_Ga(+1)", "binding_eV": {"HSE06": 1.25, "r2SCAN": 1.47, "r2SCAN_in_the_large_cell": 1.51}}, {"reaction": "Li_Ga(-1) + Mn_Ga(+1) → Li_Ga–Mn_Ga(0)", "binding_eV": {"HSE06": 1.42, "r2SCAN": 1.75, "r2SCAN_in_the_large_cell": 1.74}}, {"reaction": "Li_Ga(-1) + Mn_Ga(0) → Li_Ga–Mn_Ga(-1)", "binding_eV": {"HSE06": 1.03, "r2SCAN": 1.36, "r2SCAN_in_the_large_cell": 1.34}}, {"reaction": "Li_Ga(-2) + Mn_Ga(0) → Li_Ga–Mn_Ga(-2)", "binding_eV": {"HSE06": 0.37, "r2SCAN": 0.35, "r2SCAN_in_the_large_cell": 0.36}}, {"reaction": "Li_Ga(-2) + Mn_Ga(-1) → Li_Ga–Mn_Ga(-3)", "binding_eV": {"HSE06": -0.95, "r2SCAN": -0.92, "r2SCAN_in_the_large_cell": -0.9}}], "by_fermi_level_in_HSE06": [{"fermi_level": "the valence band's top", "reaction": "Li_Ga(+1) + Mn_Ga(+2) + 2 e⁻ → Li_Ga–Mn_Ga(+1)", "doubt": "Undecided, since in HSE06 it would move by -0.7 eV with the rearranged states that aren't counted.", "binding_eV": {"HSE06": 0.76}}, {"fermi_level": "mid-gap", "reaction": "Li_Ga(-2) + Mn_Ga(0) → Li_Ga–Mn_Ga(-1) + e⁻", "binding_eV": {"HSE06": 0.61}}, {"fermi_level": "the conduction band's bottom", "reaction": "Li_Ga(-2) + Mn_Ga(-1) → Li_Ga–Mn_Ga(-3)", "binding_eV": {"HSE06": -0.95}}], "between_neutral_defects_in_HSE06": {"binding_eV": {"HSE06": 1.69}, "with_their_carriers_in_the_crystal": []}}, "stable_charges_in_HSE06": [1, 0, -1, -2, -3], "charge_transition_levels": [{"transition": "(+1/0)", "above_valence_band_eV": {"HSE06": 0.42, "r2SCAN": -0.02, "r2SCAN_in_the_large_cell": 0.01}, "below_conduction_band_in_HSE06_eV": 2.78}, {"transition": "(0/-1)", "above_valence_band_eV": {"HSE06": 1.25, "r2SCAN": 1.2, "r2SCAN_in_the_large_cell": 1.2}, "below_conduction_band_in_HSE06_eV": 1.95}, {"transition": "(-1/-2)", "above_valence_band_eV": {"HSE06": 1.83, "r2SCAN": 1.73, "r2SCAN_in_the_large_cell": 1.7}, "below_conduction_band_in_HSE06_eV": 1.36}, {"transition": "(-2/-3)", "above_valence_band_eV": {"HSE06": 2.92, "r2SCAN": 2.69, "r2SCAN_in_the_large_cell": 2.68}, "below_conduction_band_in_HSE06_eV": 0.28}], "parts_alone": {"Li_Ga": {"stable_charges_in_HSE06": [1, 0, -1, -2], "charge_transition_levels": [{"transition": "(+1/0)", "above_valence_band_eV": {"HSE06": 0.05, "r2SCAN": -0.15, "r2SCAN_in_the_large_cell": -0.08}, "below_conduction_band_in_HSE06_eV": 3.15}, {"transition": "(0/-1)", "above_valence_band_eV": {"HSE06": 0.59, "r2SCAN": 0.26, "r2SCAN_in_the_large_cell": 0.24}, "below_conduction_band_in_HSE06_eV": 2.61}, {"transition": "(-1/-2)", "above_valence_band_eV": {"HSE06": 1.17, "r2SCAN": 0.72, "r2SCAN_in_the_large_cell": 0.72}, "below_conduction_band_in_HSE06_eV": 2.03}]}, "Mn_Ga": {"stable_charges_in_HSE06": [2, 1, 0, -1], "charge_transition_levels": [{"transition": "(+2/+1)", "above_valence_band_eV": {"HSE06": 0.44, "r2SCAN": 0.38, "r2SCAN_in_the_large_cell": 0.4}, "below_conduction_band_in_HSE06_eV": 2.76}, {"transition": "(+1/0)", "above_valence_band_eV": {"HSE06": 0.86, "r2SCAN": 0.81, "r2SCAN_in_the_large_cell": 0.8}, "below_conduction_band_in_HSE06_eV": 2.34}, {"transition": "(0/-1)", "above_valence_band_eV": {"HSE06": 1.6, "r2SCAN": 1.42, "r2SCAN_in_the_large_cell": 1.41}, "below_conduction_band_in_HSE06_eV": 1.6}]}}, "states": [{"method": "HSE06", "charge": 2, "stable_for_fermi_levels_eV": null, "net_spin_μB": 2, "structure": "One Mn lies on a 4-fold site of Ga, with 4 N at 1.72 to 1.84 Å. One Li lies on a 4-fold site of Ga, with 4 N at 1.93 to 2.25 Å. Those two atoms are 3.08 Å apart. Its largest moments, in μB, are 2.13 on Mn, 0.77 on N and -0.76 on N. With opposed moments it may be a broken-symmetry stand-in, in which case the true spin state and the gaps to other spins may differ.", "energy_eV": {"HSE06": 3468.331}, "of_which_Kumagai_Oba_correction_eV": 0.446}, {"method": "HSE06", "charge": 1, "stable_for_fermi_levels_eV": [0.0, 0.42], "net_spin_μB": 1, "structure": "One Li lies on a 4-fold site of Ga, with 4 N at 1.93 to 2.42 Å. One Mn lies on a 4-fold site of Ga, with 4 N at 1.72 to 1.83 Å. Those two atoms are 3.01 Å apart. Its largest moments, in μB, are 2.12 on Mn and -0.79 on N. With opposed moments it may be a broken-symmetry stand-in, in which case the true spin state and the gaps to other spins may differ.", "energy_eV": {"HSE06": 3468.154}, "of_which_Kumagai_Oba_correction_eV": 0.064, "nearest_atoms": ["Li 0.00 -0.94 1.18", "Mn 0.00 0.94 -1.18", "N 0.00 1.07 0.54", "N 0.00 -0.78 -1.76", "N -1.49 1.81 -1.79", "N 1.49 1.81 -1.79", "N 1.66 -1.85 0.78", "N -1.66 -1.85 0.78", "N 0.00 -0.91 3.60"], "next_state_found": {"method": "HSE06", "higher_by_eV": {"HSE06": 0.0}, "net_spin_μB": 3, "structure": "One Li lies on a 4-fold site of Ga, with 4 N at 1.93 to 2.43 Å. One Mn lies on a 4-fold site of Ga, with 4 N at 1.72 to 1.83 Å. Those two atoms are 3.01 Å apart. Its largest moments, in μB, are 2.13 on Mn and 0.79 on N."}}, {"method": "HSE06", "charge": 0, "stable_for_fermi_levels_eV": [0.42, 1.25], "net_spin_μB": 2, "structure": "One Li lies on a 4-fold site of Ga, with 4 N at 1.98 to 2.27 Å. One Mn lies on a 4-fold site of Ga, with 4 N at 1.70 to 1.84 Å. Those two atoms are 3.24 Å apart. Its largest moments, in μB, are 2.13 on Mn.", "energy_eV": {"HSE06": 3468.573}, "of_which_Kumagai_Oba_correction_eV": 0, "nearest_atoms": ["Li 0.00 -0.97 1.30", "Mn 0.00 0.97 -1.30", "N 0.00 1.12 0.40", "N 0.00 -0.75 -1.90", "N -1.50 1.85 -1.92", "N 1.49 1.85 -1.92", "N 1.66 -1.83 0.63", "N -1.67 -1.82 0.63", "N 0.00 -0.86 3.30"], "next_state_found": {"method": "HSE06", "higher_by_eV": {"HSE06": 0.54}, "net_spin_μB": 4, "structure": "One Li lies on a 4-fold site of Ga, with 4 N at 1.94 to 2.45 Å. One Mn lies on a 4-fold site of Ga, with 4 N at 1.77 to 1.95 Å. Those two atoms are 2.96 Å apart. Its largest moments, in μB, are 3.02 on Mn, 0.79 on N and -0.12 on N."}}, {"method": "HSE06", "charge": -1, "stable_for_fermi_levels_eV": [1.25, 1.83], "net_spin_μB": 3, "structure": "One Li lies on a 4-fold site of Ga, with 4 N at 2.00 to 2.24 Å. One Mn lies on a 4-fold site of Ga, with 4 N at 1.75 to 1.97 Å. Those two atoms are 3.18 Å apart. Its largest moments, in μB, are 3.05 on Mn and -0.16 on N.", "energy_eV": {"HSE06": 3469.823}, "of_which_Kumagai_Oba_correction_eV": 0.241, "nearest_atoms": ["Li 0.82 0.47 1.28", "Mn -0.82 -0.47 -1.28", "N -0.99 -0.57 0.46", "N 0.71 0.41 -1.92", "N -2.42 0.47 -1.93", "N -0.81 -2.33 -1.93", "N 0.75 2.35 0.63", "N 2.42 -0.53 0.63", "N 0.75 0.43 3.30"], "next_state_found": {"method": "HSE06", "higher_by_eV": {"HSE06": 0.1}, "net_spin_μB": 3, "structure": "One Li lies on a 4-fold site of Ga, with 4 N at 2.00 to 2.19 Å. One Mn lies on a 4-fold site of Ga, with 4 N at 1.76 to 2.00 Å. Those two atoms are 3.20 Å apart. Its largest moments, in μB, are 3.03 on Mn, -0.14 on N and 0.10 on N."}}, {"method": "HSE06", "charge": -2, "stable_for_fermi_levels_eV": [1.83, 2.92], "net_spin_μB": 4, "structure": "One Mn lies on a 4-fold site of Ga, with 4 N at 1.85 to 2.04 Å. One Li lies on a 4-fold site of Ga, with 4 N at 2.02 to 2.16 Å. Those two atoms are 3.07 Å apart. Its largest moments, in μB, are 3.83 on Mn and -0.10 on N.", "energy_eV": {"HSE06": 3471.656}, "of_which_Kumagai_Oba_correction_eV": 0.816, "nearest_atoms": ["Mn 0.77 -0.44 -1.25", "Li -0.77 0.44 1.25", "N 1.01 -0.58 0.58", "N -0.81 0.47 -2.02", "N -2.42 -0.52 0.59", "N -0.75 2.35 0.59", "N 2.45 0.48 -1.95", "N 0.81 -2.36 -1.95", "N -0.75 0.43 3.29"]}, {"method": "HSE06", "charge": -3, "stable_for_fermi_levels_eV": [2.92, 3.2], "net_spin_μB": 5, "structure": "One Li lies on a 4-fold site of Ga, with 4 N at 1.98 to 2.06 Å. One Mn lies on a 4-fold site of Ga, with 4 N at 2.00 to 2.11 Å. Those two atoms are 3.11 Å apart. Its largest moments, in μB, are 4.52 on Mn.", "energy_eV": {"HSE06": 3474.575}, "of_which_Kumagai_Oba_correction_eV": 1.719, "nearest_atoms": ["Li -0.78 0.45 1.27", "Mn 0.78 -0.45 -1.27", "N 0.87 -0.50 0.73", "N -2.46 -0.51 0.60", "N -0.78 2.38 0.60", "N -0.79 0.45 3.32", "N -0.90 0.52 -2.02", "N 0.81 -2.42 -2.01", "N 2.50 0.51 -2.01"]}], "search": {"charges_tried": [-4, -3, -2, -1, 0, 1, 2, 3, 4], "r2SCAN_relaxations_in_the_small_cell": 456, "r2SCAN_relaxations_in_the_main_cell": 49, "HSE06_relaxations": 30}, "host_crystal": {"lattice": "relaxed in r²SCAN", "primitive_cell_Å": ["3.1830 0.0000 0.0000", "-1.5915 2.7566 0.0000", "0.0000 0.0000 5.1833"], "atoms_Å": ["Ga 0.0000 1.8377 0.0001", "Ga 1.5915 0.9189 2.5917", "N 0.0000 1.8377 1.9530", "N 1.5915 0.9189 4.5447"], "static_permittivity_in_r2SCAN_xx_yy_zz": [9.6, 9.6, 10.6], "supercells": {"small": {"atoms": 72, "nearest_image_Å": 9.9}, "main": {"atoms": 156, "nearest_image_Å": 12.6, "matrix": [[3, -1, 1], [-2, -3, 2], [1, -2, -2]], "k_point": [0.23, 0.27, 0.25]}, "large": {"atoms": 312, "nearest_image_Å": 16.4}}}, "notes_on_the_results": {"notes_with_values_in_HSE06_unless_they_name_another_method": ["Li_Ga–Mn_Ga(+1) has another spin within 0.1 eV, so its spin is undecided.", "Li_Ga(+1) has another spin within 0.1 eV, so its spin is undecided.", "Li_Ga(+3) has a state in which atoms of the host have joined or left their sites to take the further holes, which isn't counted. It would lie under the less positive charges for a Fermi level below 0.22 eV.", "Li_Ga(+4) has a state in which atoms of the host have joined or left their sites to take the further holes, which isn't counted. It would lie under the less positive charges for a Fermi level below 0.18 eV."]}, "run_times": ["search of many r²SCAN relaxations, four at a time, in the small cell, 12 runs (72 atoms): 656 to 3,246 s each on 16 vCPUs (AMD EPYC, Intel Xeon).", "r²SCAN relaxation, in the main cell, 54 runs: 49 to 568 s each on 8 vCPUs (AMD EPYC, Intel Xeon).", "HSE06 band edges, in the primitive cell (4 atoms): 11 s on 32 vCPUs (AMD EPYC).", "r²SCAN band edges, in the primitive cell, 2 runs (4 atoms): 6 to 9 s each on 32 vCPUs (AMD EPYC).", "HSE06 relaxation, in the main cell, 31 runs: 6 to 23 s each on one H100.", "r²SCAN relaxation, in the large cell: 58 s on 32 vCPUs (AMD EPYC).", "r²SCAN relaxation, in the large cell, 6 runs: 9 to 13 s each on one H100."]}